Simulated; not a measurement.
{"formula": "PrNdS2F2", "space_group": "P4mm", "property": "refractive index and optical absorption", "method": {"name": "r²SCAN by independent particles, moved to HSE06's gap, without excitons, local fields, phonons or spin–orbit coupling", "program": "our DFT code", "known_error": "We have no test with 4f electrons held in the core, and in our tests on 54 other crystals with direct gaps over 1.2 eV, it missed the refractive index measured below the gap by 3% on average."}, "notes": ["The 4f electrons of Pr and Nd are held in the core, so every transition from or to them is missing, and the real crystal can absorb light below these onsets.", "The onsets share the error of HSE06's gap. In our tests on six semiconductors with 4f electrons in the core, HSE06's gap was narrower than the measured one, mostly an edge of absorption, by 0.35 eV on average and by up to 0.6.", "The remaining notes are on the crystal's structure and ground state.", "Pr and Nd are calculated as trivalent, with their 4f electrons held in the core, so those moments and levels are left out. Their PAW files are pslibrary's, regenerated with an added f projector that was set by agreement with VASP.", "Pr's filled 4f level can really lie above the anions' bands, and narrow the gap greatly.", "The gap in r²SCAN is typically 20 to 30% too narrow, by our tests."], "values": {"refractive_index_at_long_wavelengths": 2.3, "electronic_permittivity": 5.31, "refractive_index_at_589_nm": 2.41, "refractive_index_at_589_nm_by_polarisation": {"across c": 2.49, "along c": 2.27}, "birefringence_at_long_wavelengths": 0.166, "birefringence_at_589_nm": 0.22, "abbe_number": null, "onset_of_direct_absorption_at_1_per_μm_eV": 2.64, "onset_above_band_gap_eV": 0.48, "onset_of_direct_absorption_at_10_per_μm_eV": 4.54, "direct_absorption_at_589_nm_per_μm": 0, "efficiency_of_an_ideal_solar_cell_0.5_μm_thick_by_direct_absorption_percent": 9.5}, "structure": {"cell": {"a": 3.967, "c": 6.952}, "sites": [["Pr", "1a", 0, 0, 0], ["Nd", "1b", 0.5, 0.5, 0.4566], ["S", "1a", 0, 0, 0.5778], ["S", "1b", 0.5, 0.5, 0.8759], ["F", "2c", 0.5, 0, 0.2299]], "relaxed_in": "r²SCAN", "starting_structure": "a calculated one from the Open Quantum Materials Database"}, "ground_state": {"method": "r²SCAN", "program": "our DFT code", "energy_above_hull_meV_per_atom": 1, "magnetic_order_without_4f_moments": "none"}, "notes_on_the_results": {"notes": ["Every transition is moved up by 0.49 eV, which makes the least direct gap 2.16 eV, as in HSE06. That is also its band gap.", "The transition across r²SCAN's least direct gap, at Γ, is forbidden or nearly so: its Kane energy 2|p|²/m is under 0.01 eV. The first transition at that point whose mean Kane energy is 1 eV or more lies 1.44 eV higher.", "Direct absorption that is under 1 per μm, but can still matter in a thick piece, begins at the least direct gap of 2.16 eV.", "Some polarisation reaches 1 per μm at 2.56 eV, and at 3.83 eV all of them do, a spread of 1.27 eV. By axis, it is first reached at 2.56 eV across c and 3.83 eV along c.", "Up to 9 eV, the mean ε₂, smoothed by 0.1 eV, has a peak of 12 at 6.7 eV.", "The mean index rises by 0.1013 from 656 to 486 nm, for an Abbe number of 14.0, which doesn't count, since the crystal absorbs at or near those wavelengths.", "Sunlight (AM1.5G) offers 11.3 mA/cm² above the band gap of 2.16 eV, of which a film 500 nm thick on a mirror, with no reflection at its front, absorbs 5.6. With only the radiative loss of a perfect absorber with that gap, a film's efficiency would be 9.5%."]}, "run_times": {"this_property": ["Our DFT code, HSE06 single point with band energies (6 atoms, 108 k-points, bands at 2 k-points): 21 s on 16 vCPUs (AMD EPYC).", "Our DFT code, r²SCAN single point with independent-particle optics, 2 runs (6 atoms, 150 k-points): 13 s (1 k-point for the optics, 21 empty bands) and 2.2 min (33 empty bands, k·p interpolation between the k-points) on 4 vCPUs (Intel Xeon).", "Together these used 15 vCPU-minutes."]}}